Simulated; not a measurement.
{"formula": "Sr2RhInN", "space_group": "P4/mmm", "property": "Bader charges", "method": {"name": "r²SCAN, with Bader's analysis of the density", "program": "our DFT code", "known_error": "In our tests on over 100 crystals, our DFT code's and VASP's mean charges of an element differed by 0.01 e in the median, and by about 0.3 e at most, in perchlorates, where our DFT code's match a calculation with all the electrons."}, "notes": ["A Bader charge is not an oxidation state: in a salt it's usually smaller, and in an alloy it also counts how the atoms share the space.", "Our own script averages the atoms' charges, and gives any maximum of the density on a bond between two like atoms of a non-metal or metalloid to those atoms.", "Electrons between the atoms, as in an electride, count as an atom's unless the density has a maximum there."], "structure": {"cell": {"a": 5.532, "c": 3.809}, "sites": [["Sr", "2e", 0, 0.5, 0.5], ["Rh", "1a", 0, 0, 0], ["In", "1c", 0.5, 0.5, 0], ["N", "1b", 0, 0, 0.5]], "relaxed_in": "r²SCAN", "starting_structure": "a calculated one from the Alexandria database"}, "values": {"mean_charges_e": {"Sr": 1.32, "Rh": -0.31, "In": -1.03, "N": -1.3}, "mean_basin_volumes_Å3": {"Sr": 19.3, "Rh": 26.3, "In": 37.9, "N": 13.8}}, "ground_state": {"method": "r²SCAN", "program": "our DFT code", "energy_above_hull_meV_per_atom": 111, "magnetic_order": "none"}, "run_times": {"this_property": ["Our DFT code, r²SCAN single point with Bader charges (5 atoms, 784 k-points): 15 s on 4 vCPUs (AMD EPYC)."]}}